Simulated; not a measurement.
{"series": "recombinative desorption, as the reaction changes (crystal: Si; face: (001)-2×1; cover of the other sites: H; site: the two atoms of one dimer; a guest atom: with one Ge atom just under the site)", "what_changes": "the reaction", "about": "These values are gathered from the members' own records, and the series may have further members that aren't given here. A pair of members is compared in the methods that have both. The methods disagree on it if two put it in opposite orders, each by more than any stated margin, and it's otherwise too close to tell if one is within that margin. Signs are counted likewise. A percentage is null where the mean size is within the margin. Agreement between methods doesn't show that they're right.", "quantities": [{"quantity": "the largest rise on the whole way from the reactants to the products, any desorption included, in eV", "methods_and_checks": ["Plane-wave PAW DFT on slabs in the DFT code, with no zero-point terms. A learned potential proposed the structures, r²SCAN+rVV10 converged them, and any other method is a single point on those. This sort of step missed our check against measurements. Against 6 measured barriers to the desorption of H₂ from Si, Ge and diamond, and of HCl and HBr from Ge, with zero-point terms added and the lowest of our mechanisms for each, r²SCAN+rVV10 was off by 0.33 eV on average (15% of their mean size), and too high in 4. On the same structures the error was 0.34 eV (15%) in HSE06-D3(BJ), 0.43 eV (19%) in rev-vdW-DF2, 0.49 eV (21%) in RPBE. Of 8 differences over 0.3 eV between those cases, r²SCAN+rVV10 had the right sign in 8, and was off by 0.63 eV (39%) on average. Most of the references rest on desorption peaks with an assumed prefactor, and are uncertain by about 15%. The largest misses, on diamond, are each for one mechanism. RPBE has no dispersion term, so can put a state that dispersion binds, as it does a large adsorbed molecule, far too high. The methods' agreement is therefore also counted without it. A value “on a cluster” is a hybrid's on the slab, corrected to the named method on a cluster that is cut from it, and so isn't independent of that hybrid's."], "members": [{"member": "Cl* + H* → HCl(g), at the two atoms of one dimer (Si–Cl and Si–H)", "note": "No saddle was found.", "r²SCAN+rVV10": 3.07, "CCSD(T) on a cluster": 3.04, "HSE06-D3(BJ)": 3.01, "rev-vdW-DF2": 2.8, "RPBE": 2.49, "ωB97M-V": 3.17}, {"member": "H* + H* → H₂(g), at the two atoms of one dimer (Si–H and Si–H)", "r²SCAN+rVV10": 2.68, "CCSD(T) on a cluster": 2.93, "HSE06-D3(BJ)": 2.64, "rev-vdW-DF2": 2.51, "RPBE": 2.53, "ωB97M-V": 2.92}], "agreement": {"margin": 0.03, "all methods but CCSD(T) on a cluster and RPBE": {"on_each_member's_sign": {"agree": 2, "disagree": 0}, "on_each_pair's_order": {"agree": 1, "disagree": 0}}, "all methods": {"on_each_member's_sign": {"agree": 2, "disagree": 0}, "on_each_pair's_order": {"agree": 0, "disagree": 1}}, "HSE06-D3(BJ) against r²SCAN+rVV10": {"on_each_member's_sign": {"agree": 2, "disagree": 0}, "on_each_pair's_order": {"agree": 1, "disagree": 0}, "mean_difference": -0.05, "mean_absolute_difference_as_percent_of_the_mean_size": 1.7, "mean_absolute_difference_in_changes_between_members_as_percent_of_their_mean_size": 5.1}, "rev-vdW-DF2 against r²SCAN+rVV10": {"on_each_member's_sign": {"agree": 2, "disagree": 0}, "on_each_pair's_order": {"agree": 1, "disagree": 0}, "mean_difference": -0.22, "mean_absolute_difference_as_percent_of_the_mean_size": 7.7, "mean_absolute_difference_in_changes_between_members_as_percent_of_their_mean_size": 25.6}, "ωB97M-V against r²SCAN+rVV10": {"on_each_member's_sign": {"agree": 2, "disagree": 0}, "on_each_pair's_order": {"agree": 1, "disagree": 0}, "mean_difference": 0.17, "mean_absolute_difference_as_percent_of_the_mean_size": 5.9, "mean_absolute_difference_in_changes_between_members_as_percent_of_their_mean_size": 35.9}, "CCSD(T) on a cluster against r²SCAN+rVV10": {"on_each_member's_sign": {"agree": 2, "disagree": 0}, "on_each_pair's_order": {"agree": 1, "disagree": 0}, "mean_difference": 0.11, "mean_absolute_difference_as_percent_of_the_mean_size": 4.9, "mean_absolute_difference_in_changes_between_members_as_percent_of_their_mean_size": 71.8}, "RPBE against r²SCAN+rVV10": {"on_each_member's_sign": {"agree": 2, "disagree": 0}, "on_each_pair's_order": {"agree": 0, "disagree": 1}, "mean_difference": -0.365, "mean_absolute_difference_as_percent_of_the_mean_size": 12.7, "mean_absolute_difference_in_changes_between_members_as_percent_of_their_mean_size": 110.3}}}, {"quantity": "the reaction energy, in eV", "methods_and_checks": ["Plane-wave PAW DFT on slabs in the DFT code, with no zero-point terms. A learned potential proposed the structures, r²SCAN+rVV10 converged them, and any other method is a single point on those. This sort of step missed our check against measurements. Against 6 measured barriers to the desorption of H₂ from Si, Ge and diamond, and of HCl and HBr from Ge, with zero-point terms added and the lowest of our mechanisms for each, r²SCAN+rVV10 was off by 0.33 eV on average (15% of their mean size), and too high in 4. On the same structures the error was 0.34 eV (15%) in HSE06-D3(BJ), 0.43 eV (19%) in rev-vdW-DF2, 0.49 eV (21%) in RPBE. Of 8 differences over 0.3 eV between those cases, r²SCAN+rVV10 had the right sign in 8, and was off by 0.63 eV (39%) on average. Most of the references rest on desorption peaks with an assumed prefactor, and are uncertain by about 15%. The largest misses, on diamond, are each for one mechanism. RPBE has no dispersion term, so can put a state that dispersion binds, as it does a large adsorbed molecule, far too high. The methods' agreement is therefore also counted without it. A value “on a cluster” is a hybrid's on the slab, corrected to the named method on a cluster that is cut from it, and so isn't independent of that hybrid's."], "members": [{"member": "Cl* + H* → HCl(g), at the two atoms of one dimer (Si–Cl and Si–H)", "r²SCAN+rVV10": 3.07, "CCSD(T) on a cluster": 3.04, "HSE06-D3(BJ)": 3.01, "rev-vdW-DF2": 2.8, "RPBE": 2.49, "ωB97M-V": 3.17}, {"member": "H* + H* → H₂(g), at the two atoms of one dimer (Si–H and Si–H)", "r²SCAN+rVV10": 2.21, "CCSD(T) on a cluster": 2.26, "HSE06-D3(BJ)": 2.18, "rev-vdW-DF2": 1.94, "RPBE": 1.83, "ωB97M-V": 2.37}], "agreement": {"margin": 0.03, "all methods but CCSD(T) on a cluster and RPBE": {"on_each_member's_sign": {"agree": 2, "disagree": 0}, "on_each_pair's_order": {"agree": 1, "disagree": 0}}, "all methods": {"on_each_member's_sign": {"agree": 2, "disagree": 0}, "on_each_pair's_order": {"agree": 1, "disagree": 0}}, "HSE06-D3(BJ) against r²SCAN+rVV10": {"on_each_member's_sign": {"agree": 2, "disagree": 0}, "on_each_pair's_order": {"agree": 1, "disagree": 0}, "mean_difference": -0.045, "mean_absolute_difference_as_percent_of_the_mean_size": 1.7, "mean_absolute_difference_in_changes_between_members_as_percent_of_their_mean_size": 3.5}, "rev-vdW-DF2 against r²SCAN+rVV10": {"on_each_member's_sign": {"agree": 2, "disagree": 0}, "on_each_pair's_order": {"agree": 1, "disagree": 0}, "mean_difference": -0.27, "mean_absolute_difference_as_percent_of_the_mean_size": 10.2, "mean_absolute_difference_in_changes_between_members_as_percent_of_their_mean_size": 0.0}, "ωB97M-V against r²SCAN+rVV10": {"on_each_member's_sign": {"agree": 2, "disagree": 0}, "on_each_pair's_order": {"agree": 1, "disagree": 0}, "mean_difference": 0.13, "mean_absolute_difference_as_percent_of_the_mean_size": 4.9, "mean_absolute_difference_in_changes_between_members_as_percent_of_their_mean_size": 7.0}, "CCSD(T) on a cluster against r²SCAN+rVV10": {"on_each_member's_sign": {"agree": 2, "disagree": 0}, "on_each_pair's_order": {"agree": 1, "disagree": 0}, "mean_difference": 0.01, "mean_absolute_difference_as_percent_of_the_mean_size": 1.5, "mean_absolute_difference_in_changes_between_members_as_percent_of_their_mean_size": 9.3}, "RPBE against r²SCAN+rVV10": {"on_each_member's_sign": {"agree": 2, "disagree": 0}, "on_each_pair's_order": {"agree": 1, "disagree": 0}, "mean_difference": -0.48, "mean_absolute_difference_as_percent_of_the_mean_size": 18.2, "mean_absolute_difference_in_changes_between_members_as_percent_of_their_mean_size": 23.3}}}]}